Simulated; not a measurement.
{"formula": "KTlFeCl5", "space_group": "C2/c", "property": "effective masses", "method": {"name": "r²SCAN+U+rVV10 without spin–orbit coupling or phonons, as the bare bands' conductivity masses, averaged over each edge's carriers at 300 K", "program": "The DFT code and BoltzTraP2 26.3.1"}, "notes": ["A carrier's mass is the harmonic mean over directions.", "The distance to the next band is the least at one k-point, among the states within 0.1 eV of the edge.", "The moments are held in their order, which a real crystal may have lost at 300 K. Another order, even of nearly the same energy, can halve or double a heavy mass.", "Values are capped at 50 mₑ. A heavier mass is only rough, and the interpolation's noise can make it far too light.", "These masses can depend strongly on the U, and with the same U two codes differed by a quarter in one of our tests. Real carriers in such a crystal may hop as small polarons, which are left out.", "Coordinates of k are in the reciprocal axes of the conventional cell.", "The remaining notes are on the crystal's structure and ground state.", "In our tests on five chlorides and bromides, the gap in r²SCAN with a U was up to 1.5 eV too narrow.", "r²SCAN+U+rVV10 can choose the wrong magnetic order, or give one to a crystal that really has none."], "caution": "Some of these results are doubtful; see the notes after them.", "structure": {"cell": {"a": 10.199, "b": 14.592, "c": 8.953, "beta": 135.47}, "sites": [["K", "4a", 0, 0, 0], ["Tl", "4e", 0, 0.3356, 0.25], ["Fe", "4e", 0, 0.648, 0.25], ["Cl", "4e", 0, 0.1416, 0.25], ["Cl", "8f", 0.1437, 0.2686, 0.6993], ["Cl", "8f", 0.1995, 0.4483, 1.0209]], "relaxed_in": "r²SCAN+U+rVV10 (U = 2.5 eV on Fe)", "starting_structure": "a calculated one from the Alexandria database"}, "values": {"electron_mass_mₑ": "over 50", "electron_masses_by_direction_mₑ": {"at 11° from c": "over 50", "along b": "over 50", "at 11° from the normal to the bc plane": "over 50"}, "electron_mass_within_layers_mₑ": "over 50", "electron_density_of_states_mass_mₑ": 27, "effective_density_of_conduction_states_at_300_K_per_cm3": 3.4e+21, "conduction_bottom_at": "zone-boundary point k = (0, 0, 0.5)", "distance_to_the_next_conduction_band_of_its_spin_eV": 0.01, "hole_mass_mₑ": 4.3, "hole_masses_by_direction_mₑ": {"at 19° from the normal to the bc plane": 1.8, "along b": 8.8, "at 19° from c": 29}, "hole_mass_within_layers_mₑ": 3.4, "hole_density_of_states_mass_mₑ": 7.0, "effective_density_of_valence_states_at_300_K_per_cm3": 4.7e+20, "valence_top_at": "near k = (0.44, 0, 0.13)", "distance_to_the_next_valence_band_of_its_spin_eV": 0.0}, "ground_state": {"method": "r²SCAN+U+rVV10", "program": "dft", "energy_above_hull_meV_per_atom": 65, "magnetic_order": "antiferromagnetic"}, "notes_on_the_results": {"notes": ["Electrons, whose edge lies at the zone-boundary point k = (0, 0, 0.5): 76 mₑ at 11° from c, 160 along b and 270 at 11° from the normal to the bc plane, with a harmonic mean of 130. Within the layers the mass runs from 76 mₑ at 11° from c to 270 at 11° from the normal to the bc plane, with a harmonic mean of 120. Their density-of-states mass, with all bands and valleys, is 26.5 mₑ. At the edge's own wavevector, the next band of its spin lies 0.03 eV higher. Among the states within 0.1 eV of the edge, that vertical distance falls to about 0.01 eV.", "The remaining notes are on the crystal's structure and ground state.", "The crystal's relaxation moved far from the starting structure."], "on_the_method": {"known_error": "We have no test on magnets or on bands as narrow as its electrons' and holes', whose masses depend strongly on the functional and the U, and whose real carriers often hop as small polarons."}}, "run_times": {"this_property": ["r²SCAN+U+rVV10 single point with band energies, 6 runs (16 atoms, 90 k-points, spin-polarised): from 36 s (bands at 39 k-points) to 4.3 min (bands at 261 k-points) on 16 vCPUs (Intel Xeon), summing to 17 min.", "BoltzTraP2, band interpolation and Boltzmann transport (16 atoms, 20 bands, 499 irreducible k-points): 9 s on 4 vCPUs (AMD EPYC).", "Together these used 4.4 vCPU-hours."]}}